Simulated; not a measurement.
{"material": "an amorphous solid of 12.2% Sc₂O₃, 22.0% Al₂O₃, 65.8% SiO₂ by moles", "nominal_atomic_percent": {"Al": 11.94, "O": 63.57, "Sc": 6.61, "Si": 17.87}, "how_its_cells_were_made": "The learned potential PET-MAD-S 1.6 cooled 6 melts of about 99 atoms (starting temperature 3700 to 4200 K) at 81 to 93 K/ps, with its pressure corrected to DFT's, to 45% of their starting temperature, and then to 300 K in a few ps. VASP, in r²SCAN+rVV10 without spin, then relaxed each glass's atoms and volume at 0 K. Springs kept the hot anions from pairing. So fast a quench leaves more disorder than a real glass has, and the composition may really crystallise or unmix.", "cell": "Number 3 of 6. One cell's values scatter about the glass's.", "atoms_in_the_cell": {"Al": 12, "O": 63, "Sc": 6, "Si": 18}, "structure": {"method": "A learned potential's quench, last relaxed in r²SCAN+rVV10 by our DFT code.", "cubic_cell_side_angstrom": 10.867, "positions_angstrom": {"Al": [[6.24, 0.11, 8.05], [3.17, 7.55, 2.17], [9.28, 7.7, 9.77], [9.5, 4.82, 5.61], [0.43, 1.5, 9.53], [3.28, 4.47, 5.85], [0.88, 6.06, 0.12], [7.72, 6.78, 5.6], [5.42, 2.56, 9.74], [4.46, 8.16, 9.01], [2.66, 6.53, 7.62], [0.25, 8.45, 1.81]], "O": [[9.63, 7.63, 1.88], [6.9, 7.45, 1.81], [7.09, 2.42, 6.05], [9.62, 1.41, 9.37], [3.06, 0.21, 6.96], [7.82, 5.03, 4.92], [9.29, 0.96, 5.66], [9.68, 8.31, 8.17], [7.59, 0.81, 1.59], [6.44, 4.31, 7.87], [4.78, 1.65, 0.18], [0.78, 1.69, 6.76], [8.38, 6.16, 9.64], [5.48, 9.69, 0.54], [10.66, 5.03, 4.37], [9.77, 3.42, 6.52], [7.07, 3.02, 10.22], [2.47, 4.66, 7.48], [1.55, 2.72, 9.06], [6.13, 8.06, 9.58], [6.22, 5.36, 0.3], [2.98, 1.53, 2.21], [1.05, 10.18, 5.83], [6.94, 10.75, 9.62], [5.44, 2.09, 2.67], [5.62, 1.81, 8.1], [4.64, 3.47, 6.11], [4.14, 8.93, 5.6], [0.48, 9.47, 3.27], [7.13, 0.64, 4.14], [1.02, 10.82, 8.61], [0.92, 6.83, 7.41], [4.06, 7.15, 3.6], [0.18, 2.42, 4.37], [8.3, 8.87, 10.69], [3.48, 6.32, 6.01], [2.27, 4.11, 4.52], [3.22, 9.31, 1.97], [2.9, 8.46, 7.84], [0.61, 1.88, 0.48], [8.39, 5.43, 2.33], [4.06, 3.67, 9.34], [1.54, 7.08, 1.56], [4.39, 6.72, 1.21], [2.77, 10.79, 10.82], [6.58, 7.09, 6.8], [4.23, 6.44, 8.71], [10.65, 4.71, 0.16], [9.24, 6.29, 6.55], [0.16, 7.47, 10.25], [5.98, 5.21, 2.98], [8.08, 7.53, 4.1], [0.51, 9.74, 0.64], [1.9, 7.93, 4.72], [10.36, 8.25, 5.57], [3.93, 3.87, 1.26], [2.16, 5.25, 9.99], [0.76, 3.74, 2.28], [9.18, 2.96, 0.95], [4.94, 9.75, 8.06], [3.37, 8.49, 10.36], [7.11, 10.71, 6.63], [7.71, 3.02, 3.22]], "Sc": [[4.15, 5.18, 10.75], [6.58, 6.19, 8.48], [1.42, 9.22, 9.87], [8.2, 4.57, 0.04], [1.63, 0.37, 1.63], [8.21, 1.4, 10.68]], "Si": [[3.73, 9.62, 6.98], [3.86, 9.72, 0.53], [6.78, 9.31, 10.44], [5.88, 6.21, 1.67], [0.68, 8.99, 4.8], [3.45, 7.59, 4.97], [6.96, 1.58, 2.83], [10.36, 7.45, 7.0], [4.26, 2.3, 1.58], [7.43, 4.57, 3.39], [0.81, 3.87, 3.9], [2.49, 3.95, 8.95], [1.44, 0.28, 7.04], [5.95, 3.09, 6.97], [8.32, 7.13, 2.58], [7.66, 0.94, 5.62], [10.39, 2.12, 5.83], [10.76, 3.29, 1.0]]}}, "density": {"method": "The volume that VASP's r²SCAN+rVV10 gave after the learned potential's quench.", "known_error": "It was 4% from the measured density (root mean square) in 45 oxide glasses and dense films.", "g_per_cm3": 2.73}, "thermal_conductivity": {"method": "Calculated by the harmonic theory of Allen and Feldman, in r²SCAN+rVV10 without spin, by our plane-wave PAW DFT code. That relaxed the cell's atoms again at its volume, to 0.003 eV/Å, and found its force constants by perturbation theory, at 500 eV and Γ. They were interpolated to 4×4×4 wavevectors, with the long-ranged forces of the Born charges. A mode's diffusivity sums its couplings to the others by the heat flux, and we gave that sum's delta function a Gaussian's standard deviation of 1.5 meV, which is four spacings of the lower half of the modes. The modes have Bose–Einstein statistics, and the structure is frozen at every temperature. Anharmonicity, the long free paths of sound waves, any electrons' heat and a film's interfaces are left out.", "known_error": "It usually reads low, and it failed its check on films. For about 55 bulk oxide glasses at room temperature, it gave a median 0.8 of the measured value, and 0.65 to 1.1 for eight in ten. About a quarter of those were measured as diffusivities, which we multiplied by our own heat capacities. For 19 oxide and nitride films the median was 0.8 too, but that range was 0.5 to 1.6, and it predicted the changes between one laboratory's films no better than assuming none. In–Zn and In–Ga–Zn oxides read 0.45 to 0.75, and no oxide of Hf or Zr could be checked. Other temperatures are nearly unchecked, and the cold values can be much lower still, as Si₃N₄'s was at 100 K.", "at_300_k_w_per_m_k": 0.855, "along_x_y_and_z_at_300_k_w_per_m_k": [0.885, 0.745, 0.934], "by_temperature_w_per_m_k": {"100 K": 0.4, "150 K": 0.573, "200 K": 0.697, "250 K": 0.788, "300 K": 0.855, "400 K": 0.945, "500 K": 0.999, "600 K": 1.03}}, "dielectric_response": {"method": "Perturbation theory in r²SCAN+rVV10 by our DFT code, on a shifted 2×2×2 mesh, with the ions' part from the harmonic modes at Γ. One soft mode can dominate that part in a cell.", "known_error": "These weren't themselves checked against measurements. In 356 oxide cells both constants were a median 2% above those of a method in VASP, whose static constant erred by about 25% against measured oxides. That one was 1.6 to 1.8 times too high for five of nine films with much La or Zr, and only 0.4 to 0.6 of the four highest measured constants, those of Nb₂O₅, SrTa₂O₆, LaLuO₃ and a bismuth borate.", "electronic_dielectric_constant": 2.62, "static_dielectric_constant": 6.49, "mean_born_charges_e": {"Al": 2.74, "O": -1.75, "Sc": 3.3, "Si": 3.2}}, "run_times": ["r²SCAN+rVV10 relaxation, perturbation theory with a field and Allen–Feldman sums in our DFT code (99 atoms): 496 s on 16 vCPUs (AMD EPYC)."]}